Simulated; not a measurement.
{"formula": "CsKZnCl4", "space_group": "P2_1/m", "property": "refractive index and optical absorption", "method": {"name": "r²SCAN+rVV10 by independent particles, moved to HSE06's gap, without excitons, local fields, phonons or spin–orbit coupling", "program": "dft", "known_error": "In our tests on 54 crystals with direct gaps over 1.2 eV, it missed the refractive index measured below the gap by 3% on average, while Abbe numbers were about a quarter too high, and absorption near the edge was often only half the measured."}, "notes": ["The onsets rest on HSE06's gap, which is too narrow in such halides, and leave out excitons, which lower a real edge and so take back part of that error. In our tests on five, that gap lay from 1.5 eV under the measured edge of absorption to 0.3 above it.", "The remaining notes are on the crystal's structure and ground state.", "The gap of a halide in r²SCAN+rVV10 is typically 25 to 35% too narrow, by our tests."], "caution": "The crystal's structure or ground state is in some doubt; see the notes after the results.", "values": {"refractive_index_at_long_wavelengths": 1.65, "electronic_permittivity": 2.73, "refractive_index_at_589_nm": 1.67, "refractive_index_at_589_nm_by_polarisation": {"nearly perpendicular to the bc plane": 1.67, "along b": 1.67, "at 6° from c": 1.68}, "birefringence_at_long_wavelengths": 0.013, "birefringence_at_589_nm": 0.014, "abbe_number": 48, "onset_of_direct_absorption_at_1_per_μm_eV": 6.16, "onset_above_band_gap_eV": 0.09, "onset_of_direct_absorption_at_10_per_μm_eV": 6.87, "direct_absorption_at_589_nm_per_μm": 0, "efficiency_of_an_ideal_solar_cell_0.5_μm_thick_by_direct_absorption_percent": 0.0}, "structure": {"cell": {"a": 6.341, "b": 7.104, "c": 9.887, "beta": 113}, "sites": [["Cs", "2e", 0.1586, 0.25, 0.4036], ["K", "2e", 0.3074, 0.25, 0.9721], ["Zn", "2e", 0.6675, 0.25, 0.786], ["Cl", "2e", 0.8619, 0.25, 0.0344], ["Cl", "2e", 0.8929, 0.25, 0.66], ["Cl", "4f", 0.5566, 0.4915, 0.2645]], "relaxed_in": "r²SCAN+rVV10", "starting_structure": "a calculated one from the Alexandria database"}, "ground_state": {"method": "r²SCAN+rVV10", "program": "dft", "energy_above_hull_meV_per_atom": 0, "magnetic_order": "none"}, "notes_on_the_results": {"notes": ["Every transition is moved up by 0.83 eV, which makes the least direct gap 6.07 eV, as in HSE06. That is also its band gap.", "The transition across r²SCAN+rVV10's least direct gap, at Γ, is allowed: its Kane energy 2|p|²/m is 2.16 eV, as a mean over polarisations.", "Some polarisation reaches 1 per μm at 6.09 eV, and at 6.44 eV all of them do, a spread of 0.36 eV. The first polarisation lies along b and the last at 5° from c, 90° apart.", "Up to 13 eV, the mean ε₂, smoothed by 0.1 eV, has peaks of 1.9 at 7.8 eV and 4.0 at 9.2 eV.", "The remaining notes are on the crystal's structure and ground state.", "The crystal's relaxation moved far from the starting structure."]}, "run_times": {"this_property": ["HSE06 single point with band energies (14 atoms, 12 k-points, bands at 6 k-points): 17 s on 16 vCPUs (AMD EPYC).", "r²SCAN+rVV10 single point with independent-particle optics (14 atoms, 40 k-points, 131 bands, k·p interpolation between the k-points): 66 s on 4 vCPUs (AMD EPYC).", "r²SCAN+rVV10 single point with independent-particle optics (14 atoms, 40 k-points, 1 k-point for the optics, 40 empty bands): 41 s on 4 vCPUs (AMD EPYC).", "Together these used 12 vCPU-minutes."]}}